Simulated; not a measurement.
{"formula": "BaCdO2", "space_group": "Pnma", "property": "phonon spectrum", "method": {"name": "harmonic phonons by finite displacements in r²SCAN", "program": "The DFT code for the forces and phonopy 4.13 for the interpolation, with our own scripts for the force constants and sums", "known_error": "In our tests of r²SCAN on insulators without moments, the highest optical frequency at Γ, without any longitudinal shift, was typically 1.3% from the measured one (91 crystals) and the entropy at 298 K 1.2% (62), with nine in ten within about 6 and 4%, but one soft polar mode was 30% too low."}, "notes": ["The force constants are from frozen waves at 12 distinct wavevectors, on a superlattice that is at least 12 Å across.", "The LO–TO splitting is from Born charges and ε∞ found by perturbation theory with r²SCAN.", "The sums over the modes are given whether or not the crystal survives to each temperature, and leave out anharmonicity and thermal expansion.", "An instability between the calculated wavevectors could be missed, as could a weak one to a uniform strain.", "The Debye temperature is that of a Debye spectrum with the same mean frequency, and can lie far from the usual one, which rests on the sound waves.", "The dispersion's lines are in the reciprocal axes of the conventional cell, and run from Γ up to the wave that doubles the primitive cell. A point with * is interpolated, which is least sure for the lowest branches, and can make a real mode imaginary. At ζ = 0 the longitudinal modes have their shift for that direction.", "Wavevectors q are in the reciprocal axes of the conventional cell.", "The remaining notes are on the crystal's structure and ground state.", "The gap of an oxide of Zn, Cd, In or tetravalent Sn in r²SCAN is often half the real one."], "structure": {"cell": {"a": 6.162, "b": 3.67, "c": 11.968}, "sites": [["Ba", "4c", 0.1024, 0.25, 0.1425], ["Cd", "4c", 0.4072, 0.25, 0.8931], ["O", "4c", 0.1451, 0.25, 0.749], ["O", "4c", 0.2192, 0.25, 0.4819]], "relaxed_in": "r²SCAN", "starting_structure": "a measured one from the Crystallography Open Database"}, "values": {"has_imaginary_modes": false, "highest_frequency_cm-1": 484, "optical_frequencies_at_gamma_cm-1": [51, 53, 67, 67, 79, 80, 87, 88, 89, 100, 103, 105, 108, 114, 124, 128, 132, 132, 158, 159, 179, 201, 204, 205, 205, 221, 221, 223, 226, 230, 267, 279, 306, 314, 315, 318, 335, 343, 343, 358, 411, 417, 429, 466, 484], "frequencies_at_zone_boundary_cm-1": {"q = (0, 0, 1/2)": [30, 30, 32, 32, 65, 65, 77, 77, 81, 81, 83, 83, 95, 95, 103, 103, 117, 117, 130, 130, 159, 159, 165, 165, 203, 203, 221, 221, 224, 224, 231, 231, 238, 238, 315, 315, 320, 320, 343, 343, 344, 344, 415, 415, 424, 424, 484, 484], "q = (1/2, 0, 0)": [58, 58, 59, 59, 68, 68, 78, 78, 79, 79, 93, 93, 99, 99, 111, 111, 113, 113, 134, 134, 140, 140, 157, 157, 212, 212, 214, 214, 216, 216, 252, 252, 292, 292, 310, 310, 314, 314, 344, 344, 379, 379, 394, 394, 434, 434, 455, 455], "q = (1/2, 0, 1/2)": [60, 60, 64, 64, 68, 68, 69, 69, 81, 81, 94, 94, 99, 99, 111, 111, 115, 115, 126, 126, 145, 145, 157, 157, 212, 212, 216, 216, 235, 235, 242, 242, 283, 283, 311, 311, 314, 314, 344, 344, 381, 381, 393, 393, 441, 441, 447, 447], "q = (1/2, 1/2, 0)": [77, 77, 77, 77, 84, 84, 84, 84, 97, 97, 97, 97, 115, 115, 115, 115, 145, 145, 145, 145, 169, 169, 169, 169, 222, 222, 222, 222, 262, 262, 262, 262, 293, 293, 293, 293, 314, 314, 314, 314, 370, 370, 370, 370, 448, 448, 448, 448], "q = (1/2, 1/2, 1/2)": [78, 78, 78, 78, 87, 87, 87, 87, 97, 97, 97, 97, 109, 109, 109, 109, 150, 150, 150, 150, 166, 166, 166, 166, 221, 221, 221, 221, 270, 270, 270, 270, 290, 290, 290, 290, 311, 311, 311, 311, 371, 371, 371, 371, 448, 448, 448, 448], "q = (0, 1/2, 1/2)": [80, 80, 81, 81, 88, 88, 100, 100, 105, 105, 106, 106, 116, 116, 126, 126, 134, 134, 146, 146, 147, 147, 166, 166, 225, 225, 225, 225, 235, 235, 242, 242, 277, 277, 287, 287, 298, 298, 337, 337, 350, 350, 396, 396, 428, 428, 468, 468], "q = (0, 1/2, 0)": [82, 82, 85, 85, 86, 86, 94, 94, 99, 99, 109, 109, 124, 124, 129, 129, 132, 132, 136, 136, 154, 154, 166, 166, 197, 197, 235, 235, 235, 235, 254, 254, 279, 279, 286, 286, 307, 307, 327, 327, 357, 357, 386, 386, 434, 434, 467, 467]}, "dispersion_cm-1": {"(ζ, 0, 0)": {"ζ = 0": [0, 0, 0, 51, 53, 67, 67, 79, 80, 88, 89, 89, 100, 103, 105, 108, 114, 124, 128, 132, 140, 158, 159, 179, 201, 204, 205, 205, 221, 223, 224, 226, 267, 279, 291, 314, 315, 318, 335, 343, 343, 358, 411, 416, 429, 445, 466, 484], "ζ = 1/4*": [30, 31, 57, 63, 69, 70, 70, 74, 79, 81, 86, 92, 96, 97, 103, 108, 118, 120, 131, 138, 140, 150, 154, 172, 204, 209, 209, 210, 218, 222, 235, 257, 260, 288, 303, 314, 315, 316, 343, 344, 347, 370, 402, 414, 421, 447, 458, 471], "ζ = 1/2": [58, 58, 59, 59, 68, 68, 78, 78, 79, 79, 93, 93, 99, 99, 111, 111, 113, 113, 134, 134, 140, 140, 157, 157, 212, 212, 214, 214, 216, 216, 252, 252, 292, 292, 310, 310, 314, 314, 344, 344, 379, 379, 394, 394, 434, 434, 455, 455]}, "(0, ζ, 0)": {"ζ = 0": [0, 0, 0, 51, 53, 67, 67, 79, 80, 87, 88, 91, 100, 103, 105, 108, 114, 124, 128, 132, 132, 158, 159, 179, 201, 204, 205, 205, 221, 223, 226, 230, 267, 277, 279, 306, 314, 318, 335, 343, 343, 358, 411, 417, 429, 459, 466, 484], "ζ = 1/4": [51, 52, 66, 74, 80, 81, 83, 94, 94, 95, 103, 111, 112, 113, 116, 124, 126, 129, 133, 139, 142, 146, 150, 167, 197, 205, 211, 222, 225, 227, 231, 260, 272, 283, 286, 287, 305, 336, 338, 352, 364, 372, 382, 395, 399, 454, 464, 477], "ζ = 1/2": [82, 82, 85, 85, 86, 86, 94, 94, 99, 99, 109, 109, 124, 124, 129, 129, 132, 132, 136, 136, 154, 154, 166, 166, 197, 197, 235, 235, 235, 235, 254, 254, 279, 279, 286, 286, 307, 307, 327, 327, 357, 357, 386, 386, 434, 434, 467, 467]}, "(0, 0, ζ)": {"ζ = 0": [0, 0, 0, 51, 53, 67, 67, 79, 80, 87, 88, 89, 100, 103, 105, 108, 115, 124, 128, 132, 132, 158, 160, 179, 201, 205, 205, 221, 221, 223, 226, 230, 232, 279, 306, 314, 315, 318, 335, 343, 343, 358, 411, 417, 420, 429, 483, 484], "ζ = 1/4*": [15, 16, 33, 43, 45, 72, 73, 79, 80, 86, 87, 90, 94, 101, 101, 104, 115, 121, 127, 131, 149, 159, 160, 175, 202, 205, 213, 221, 222, 223, 225, 230, 232, 264, 310, 314, 315, 329, 330, 343, 343, 354, 412, 417, 421, 428, 483, 484], "ζ = 1/2": [30, 30, 32, 32, 65, 65, 77, 77, 81, 81, 83, 83, 95, 95, 103, 103, 117, 117, 130, 130, 159, 159, 165, 165, 203, 203, 221, 221, 224, 224, 231, 231, 238, 238, 315, 315, 320, 320, 343, 343, 344, 344, 415, 415, 424, 424, 484, 484]}}, "density_of_states": {"bin_width_cm-1": 25, "percent_of_modes": [0, 1, 6, 16, 11, 9, 6, 0, 7, 7, 4, 6, 4, 6, 3, 4, 2, 3, 3, 0]}, "mean_frequency_cm-1": 212, "mean_frequency_by_element_cm-1": {"Ba": 107, "Cd": 125, "O": 307}, "debye_temperature_of_the_mean_frequency_K": 406, "widest_gap_cm-1": 16, "branch_groups": [{"branches": 24, "range_cm-1": [0, 179], "kinetic_energy_percent": {"Ba": 49, "Cd": 46}}, {"branches": 24, "range_cm-1": [195, 484], "kinetic_energy_percent": {"O": 95}}], "zero_point_energy_meV_per_atom": 39.4, "vibrational_free_energy_meV_per_atom": {"50 K": 39, "100 K": 35, "200 K": 19, "298 K": -8, "600 K": -131, "1000 K": -353}, "vibrational_entropy_J_per_K_mol_atoms": {"50 K": 3.2, "100 K": 10.0, "200 K": 21.8, "298 K": 30.3, "600 K": 46.7, "1000 K": 59.3}, "isochoric_heat_capacity_J_per_K_mol_atoms": {"50 K": 6.5, "100 K": 13.4, "200 K": 20.1, "298 K": 22.4, "600 K": 24.3, "1000 K": 24.7}, "isochoric_specific_heat_at_298_K_J_per_g_K": 0.318, "mean_on_site_force_constant_N_per_m": {"Ba": 106, "Cd": 130, "O": 97}, "rms_displacement_along_one_axis_at_298_K_Å": {"Ba": 0.084, "Cd": 0.085, "O": 0.096}, "rms_displacement_along_one_axis_at_0_K_Å": {"Ba": 0.036, "Cd": 0.038, "O": 0.063}, "rms_displacement_by_axis_at_298_K_Å": {"Ba": {"a": 0.086, "b": 0.082, "c": 0.086}, "Cd": {"a": 0.085, "b": 0.089, "c": 0.08}, "O": {"a": 0.096, "b": 0.098, "c": 0.095}}}, "ground_state": {"method": "r²SCAN", "program": "dft", "energy_above_hull_meV_per_atom": 0, "magnetic_order": "none"}, "notes_on_the_results": {"notes": ["The optical frequencies at Γ are without the shift of the longitudinal modes, which takes none above the highest.", "The zone's boundary is listed only where a wave doubles the cell. The softest mode there has 51% of its kinetic energy on Ba, 39% on Cd and 10% on O, and moves the atoms mostly along a."]}, "run_times": {"this_property": ["r²SCAN single point (16 atoms, 128 k-points): 41 s on 4 vCPUs (Intel Xeon).", "r²SCAN single point, 88 runs: from 8 s (16 atoms, 128 k-points) to 4.0 min (64 atoms, 32 k-points) on 16 vCPUs, summing to 95 min.", "r²SCAN DFPT permittivity and Born charges with their ground state (16 atoms, 60 k-points, further k-points of its own for the field's response): 50 s on 16 vCPUs (AMD EPYC).", "phonopy, phonon spectrum and thermal properties from given force constants (16 atoms): 5 s on 4 vCPUs (Intel Xeon).", "phonopy, phonon density of states from given force constants (16 atoms): 2 s on 4 vCPUs (Intel Xeon).", "phonopy, phonon dispersion from given force constants (16 atoms): 1 s on 4 vCPUs (Intel Xeon).", "Together these used 26 vCPU-hours."]}}